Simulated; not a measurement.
{"formula": "TiMo3N4", "space_group": "Pm-3m", "property": "core-level shift in X-ray photoemission", "of": {"line": "N 1s", "reference": "TiN, in space group 225"}, "method": {"name": "r²SCAN without spin–orbit coupling, with a core electron lifted to the Fermi level on one atom in a supercell of 64 atoms, and the valence electrons relaxed (ΔSCF). Our own script subtracts the reference crystal's result", "program": "VASP 6.6.1", "known_error": "Our only tests on magnets were ten lines of Fe, Co, Ni, NiO, Co₃Sn₂S₂, CuBi₂O₄ and VN (to which r²SCAN gives moments), of which divalent Cu's lay 1.5 eV below the measured one, and the others from 0.7 below to 0.4 above, while in ionic oxides without moments most lines were about 1 eV too high."}, "notes": ["The spins were started in the crystal's ferrimagnetic order. The reference, TiN, is calculated with no moments allowed, so any shift includes what the moments themselves do.", "The sites of N are numbered as the structure lists them, and a value without a site is the mean over its atoms.", "A positive shift is a higher binding energy than the reference's. The initial-state part is from the level's depth in the ground state, and the screening part is positive where the hole is screened less well than in the reference. Satellites, vibrations and surfaces are left out.", "The level's depth is from the crystal's own cell, and the screening part from two runs of the supercell with the same settings, with the hole and without. There the hole's atom is a species of its own, and the others may have softer PAW files.", "The reference was calculated at its measured structure."], "caution": "The crystal's structure or ground state is in some doubt; see the notes after the results.", "values": {"binding_energy_from_the_fermi_level_eV": 397.51, "binding_energy_shift_eV": 0.34, "initial_state_part_eV": 0.62, "screening_part_eV": -0.28, "binding_energy_from_the_fermi_level_by_site_eV": {"N1": 397.74, "N2": 397.43}, "binding_energy_shift_by_site_eV": {"N1": 0.57, "N2": 0.26}, "initial_state_part_by_site_eV": {"N1": 0.8, "N2": 0.55}, "screening_part_by_site_eV": {"N1": -0.23, "N2": -0.3}, "counted_from": "the Fermi level", "reference_counted_from": "the Fermi level"}, "structure": {"cell": {"a": 4.32}, "sites": [["Ti", "1a", 0, 0, 0], ["Mo", "3c", 0, 0.5, 0.5], ["N", "1b", 0.5, 0.5, 0.5], ["N", "3d", 0.5, 0, 0]], "relaxed_in": "r²SCAN", "starting_structure": "an ordered model of a disordered alloy, made by putting other elements into a structure from the Materials Project or the Crystallography Open Database and relaxing it with the learned potential PET-OMat"}, "ground_state": {"method": "r²SCAN", "program": "our DFT code", "energy_above_hull_meV_per_atom": 311, "magnetic_order": "ferrimagnetic"}, "notes_on_the_results": {"notes": ["The remaining notes are on the crystal's structure and ground state.", "Only some starts reach its moments, and DFT often gives such a metal moments that the real one lacks, so this one's may not be real."]}, "run_times": {"this_property": ["VASP, r²SCAN ground state with its core levels, 2 runs: 46 s (2 atoms, 22×22×22 k-mesh) and 2.6 min (8 atoms, 1,024 k-points, spin-polarised) on 16 vCPUs (AMD EPYC).", "VASP, r²SCAN ΔSCF core-level binding energy from a ground state and a core-hole run, 3 runs: from 6.1 min (54 atoms, 4×4×4 k-mesh) to 51 min (64 atoms, 45 k-points, spin-polarised) on 16 vCPUs, summing to 87 min.", "Together these used 24 vCPU-hours.", "Its runs, timed or not, include those on its reference."]}}